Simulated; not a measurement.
{"material": "BaSi on AlGaN₂(10-10)", "family": "contacts to nitride semiconductors", "design": {"semiconductor": "AlGaN2", "face": "(10-10)", "contact": "BaSi"}, "name": "BaSi on AlGaN₂(10-10)", "semiconductor": "AlGaN2", "semiconductor_face": "(10-10)", "contact": "BaSi", "contact_structure": "relaxed from COD 2311051", "contact_space_group": "Cmcm", "spin": "none, so any magnetic order is left out", "terminating_element": null, "segregated_element": null, "method": "Periodic cells of alternating semiconductor and contact, each with two interfaces and its own orientation of the contact, which takes the strain. The learned potential PET-MAD chose each cell's endings and arrangement. Our DFT code then relaxed all but the semiconductor's middle in r²SCAN (PAW, 480 eV). A barrier joins r²SCAN's Fermi level to the bulk's HSE06 band edges through the electrostatic potential in that middle, with spin–orbit coupling in the valence edge. It is the named face's, and the interface energy is the mean of that face's and the opposite one's. The interface energy is against the bulk semiconductor and the strained contact, whose strain energy is the learned potential's, at the chemical potentials given, which are in the middle of any range that is left free, and against the pure element for any added atoms. That with no reservoir has each cell at the potentials that favour it least, of those that the two crystals allow with the difference between the two mixed elements held as given. A relaxation has settled once its forces are under 0.12 eV/Å and the next step promises under 0.03 eV, or once they are under 0.35 eV/Å and two steps have gained under 0.03 eV.", "check_against_measurements": {"summary": "This method failed its comparison with measurements on such contacts. Against published electron barriers of 13 contacts on GaN and AlN, it was 1.16 eV off (root mean square), though studies of n-type and p-type layers differ by more than that among themselves. Within one study, the difference between two contacts was 1.00 eV off, which is worse than the 0.42 eV of predicting none. AlGaN₂, BN, most compounds and interface energies are unchecked. That comparison came before the search was made to favour stoichiometric faces, and a rerun of most of its cases was still worse than predicting none. The calculated gaps of GaN and AlN are 3.15 and 5.61 eV, against a measured 3.43 (Liu et al., MRS Proceedings) and 6.02 (Physical Review B 82, 075208, 2010). So these values are this method's, and aren't known to be a real contact's.", "properties": {}}, "notes": ["this face is nonpolar, but the ordered crystal's two sides differ, so the barrier is one side's, and is rough, as the potential's slope in the semiconductor's middle is followed in a straight line to the face", "every interface is clean and at 0 K; the search lets the outer 3 to 4 Å of each crystal mix, which for a reactive metal can take up most or all of the contact, as that may be only 11 Å thick", "the search is short and can miss the lowest arrangement, and the barriers have no image lowering or band bending", "the k-mesh is shifted to leave out the zone's centre, so states at a band's very edge aren't sampled; a negative barrier means that the Fermi level lies in the band, and its size is rough", "VASP supplied the band edges' small steps from the k-mesh to the true extrema, and the spin–orbit shift", "the two mixed elements' chemical potentials differ as the energies of formation of AlN and GaN do, or as nearly as the contact allows", "in choosing the cells, any more or less N than a stoichiometric face has was priced at whichever end of the semiconductor's range of chemical potentials favours it least", "AlGaN₂ is an ordered crystal, which stands for the alloy with equal parts"], "electron_barrier_eV": 1.71, "hole_barrier_eV": 2.47, "hse06_band_gap_eV": 4.18, "interface_energy_J_per_m2": 1.0, "interface_energy_with_no_reservoir_J_per_m2": 1.12, "values_are": "means over the cells", "cells_without_a_result": 0, "barrier_standard_error_eV": 0.31, "barrier_standard_error_is": "from these cells' scatter", "chemical_potentials_against_the_elements_eV": {"Al": -2.6, "Ga": -0.65, "N": -0.65, "Ba": -0.53, "Si": -0.53}, "cells": [{"contact_face": "(010)", "contact_strains_percent": [1.2, 0.7], "area_angstrom2": 64.1, "formula": "Al36Ba18Ga36N74Si18", "electron_barrier_eV": 1.41, "hole_barrier_eV": 2.78, "interface_energy_J_per_m2": 0.94, "rough_electron_barrier_at_the_opposite_face_eV": 1.63, "k_mesh": [6, 2, 1], "largest_force_eV_per_angstrom": 0.036, "relaxation_settled": true, "thickest_mixed_layer_angstrom": 0.0, "contact_atoms": 36, "contact_atoms_over_3.6_angstrom_from_the_semiconductors": 24, "structure_from_the_learned_potential": {"lattice_angstrom": [[0.0, 5.098, 0.0], [-12.582, 0.0, 0.0], [5.363, -2.532, 42.647]], "species": ["Si", "Si", "Si", "Si", "Si", "Si", "Ba", "Ba", "Ba", "N", "N", "Al", "Al", "N", "N", "N", "N", "Al", "Al", "N", "Ga", "N", "Ga", "N", "Ga", "Ga", "N", "Al", "N", "Al", "N", "N", "Al", "N", "Al", "N", "N", "N", "N", "Ga", "Ga", "Ga", "Ga", "Al", "N", "Al", "N", "Al", "N", "Al", "N", "Ga", "N", "Ga", "N", "Ga", "N", "Ga", "N", "Al", "N", "Al", "N", "Al", "N", "Al", "N", "Ga", "N", "Ga", "N", "Ga", "N", "Ga", "N", "Al", "N", "Al", "N", "Al", "N", "Al", "N", "Ga", "N", "Ga", "N", "Ga", "N", "Ga", "N", "Al", "N", "Al", "N", "Al", "N", "Al", "N", "Ga", "N", "Ga", "N", "Ga", "N", "Ga", "N", "Al", "N", "Al", "N", "Al", "N", "Al", "N", "Ga", "N", "Ga", "N", "Ga", "N", "Ga", "N", "Al", "Al", "Al", "Al", "N", "N", "N", "N", "N", "N", "Ga", "Ga", "N", "N", "Ga", "Ga", "Al", "Al", "Al", "Al", "N", "N", "N", "N", "Ga", "N", "N", "N", "N", "Ga", "Ga", "Ga", "Ba", "Ba", "Ba", "Si", "Si", "Si", "Si", "Si", "Si", "Ba", "Ba", "Ba", "Ba", "Ba", "Ba", "Si", "Si", "Si", "Si", "Si", "Si", "Ba", "Ba", "Ba", "Ba", "Ba", "Ba"], "cartesian_positions_angstrom": [[-4.693, 0.083, -16.318], [-8.846, 5.156, -16.199], [-0.504, 5.148, -16.19], [-6.717, 5.072, -14.957], [-2.668, 5.033, -14.935], [-10.966, 5.147, -14.813], [-0.755, 2.529, -13.637], [-8.594, 2.561, -13.624], [-4.692, 2.507, -13.554], [-6.63, 0.357, -13.32], [-2.786, 0.369, -13.312], [-6.337, 5.033, -11.49], [-3.093, 5.035, -11.486], [-6.301, 3.16, -11.434], [-3.14, 3.164, -11.425], [-0.005, 3.182, -11.288], [-9.433, 3.181, -11.292], [-9.442, 4.942, -10.966], [-12.578, 4.938, -10.951], [-4.718, 0.561, -10.602], [-4.721, 2.545, -10.483], [-7.855, 0.576, -10.448], [-11.008, 2.532, -10.447], [-1.582, 0.578, -10.441], [-1.641, 2.542, -10.441], [-7.798, 2.542, -10.439], [-11.009, 0.583, -10.368], [-4.718, 5.099, -8.723], [-4.72, 3.203, -8.663], [-7.821, 5.093, -8.594], [-1.584, 3.204, -8.62], [-7.853, 3.203, -8.62], [-1.615, 5.093, -8.589], [-11.009, 3.201, -8.61], [-11.008, 5.085, -8.504], [-6.26, 0.583, -7.744], [-3.178, 0.584, -7.742], [-9.413, 0.577, -7.709], [-0.022, 0.577, -7.708], [-3.167, 2.55, -7.72], [-6.27, 2.55, -7.719], [-0.015, 2.547, -7.709], [-9.421, 2.547, -7.709], [-6.28, 0.01, -5.907], [-6.29, 3.211, -5.91], [-3.156, 0.01, -5.906], [-3.147, 3.211, -5.91], [-12.589, 0.004, -5.877], [-12.582, 3.21, -5.903], [-9.428, 0.004, -5.877], [-9.437, 3.21, -5.904], [-7.864, 2.55, -4.994], [-7.864, 0.584, -4.994], [-4.718, 2.55, -4.994], [-4.718, 0.584, -4.994], [-1.573, 2.55, -4.994], [-1.573, 0.584, -4.994], [-11.009, 2.55, -4.994], [-11.009, 0.584, -4.994], [-4.718, 0.012, -3.178], [-4.718, 3.217, -3.178], [-1.573, 0.012, -3.178], [-1.573, 3.217, -3.178], [-11.009, 0.012, -3.178], [-11.009, 3.217, -3.178], [-7.864, 0.012, -3.178], [-7.864, 3.217, -3.178], [-6.291, 2.55, -2.27], [-6.291, 0.584, -2.27], [-3.145, 2.55, -2.27], [-3.145, 0.584, -2.27], [-12.582, 2.55, -2.27], [-12.582, 0.584, -2.27], [-9.436, 2.55, -2.27], [-9.436, 0.584, -2.27], [-3.145, 0.012, -0.454], [-3.145, 3.217, -0.454], [-12.582, 0.012, -0.454], [-12.582, 3.217, -0.454], [-9.436, 0.012, -0.454], [-9.436, 3.217, -0.454], [-6.291, 0.012, -0.454], [-6.291, 3.217, -0.454], [-4.718, 2.55, 0.454], [-4.718, 0.584, 0.454], [-1.573, 2.55, 0.454], [-1.573, 0.584, 0.454], [-11.009, 2.55, 0.454], [-11.009, 0.584, 0.454], [-7.864, 2.55, 0.454], [-7.864, 0.584, 0.454], [-1.573, 0.012, 2.27], [-1.573, 3.217, 2.27], [-11.009, 0.012, 2.27], [-11.009, 3.217, 2.27], [-7.864, 0.012, 2.27], [-7.864, 3.217, 2.27], [-4.718, 0.012, 2.27], [-4.718, 3.217, 2.27], [-3.145, 2.55, 3.178], [-3.145, 0.584, 3.178], [-12.582, 2.55, 3.178], [-12.582, 0.584, 3.178], [-9.436, 2.55, 3.178], [-9.436, 0.584, 3.178], [-6.291, 2.55, 3.178], [-6.291, 0.584, 3.178], [-12.582, 0.012, 4.994], [-12.582, 3.217, 4.994], [-9.436, 0.012, 4.994], [-9.436, 3.217, 4.994], [-6.291, 0.012, 4.994], [-6.291, 3.217, 4.994], [-3.145, 0.012, 4.994], [-3.145, 3.217, 4.994], [-1.571, 2.549, 5.882], [-1.572, 0.588, 5.892], [-10.999, 2.552, 5.895], [-11.005, 0.589, 5.899], [-7.865, 2.554, 5.916], [-7.865, 0.587, 5.907], [-4.727, 2.55, 5.888], [-4.722, 0.589, 5.895], [-1.569, 5.115, 7.687], [-4.738, 5.116, 7.69], [-10.986, 5.117, 7.696], [-7.867, 5.112, 7.707], [-4.753, 3.222, 7.732], [-1.565, 3.217, 7.73], [-10.973, 3.221, 7.743], [-7.869, 3.215, 7.778], [-3.154, 0.59, 8.56], [-12.568, 0.589, 8.57], [-3.172, 2.539, 8.545], [-12.547, 2.54, 8.57], [-6.304, 0.584, 8.607], [-9.428, 0.583, 8.622], [-6.301, 2.541, 8.671], [-9.43, 2.542, 8.695], [-3.178, 5.127, 10.372], [-12.536, 5.128, 10.378], [-6.316, 5.124, 10.412], [-9.42, 5.122, 10.427], [-3.163, 3.244, 10.424], [-12.558, 3.24, 10.47], [-6.278, 3.222, 10.593], [-9.445, 3.217, 10.624], [-1.58, 2.448, 10.984], [-1.573, 0.619, 11.131], [-4.723, 0.606, 11.213], [-11.009, 0.597, 11.264], [-7.86, 0.576, 11.338], [-4.65, 2.474, 11.34], [-11.068, 2.478, 11.433], [-7.848, 2.475, 11.472], [-9.696, 0.106, 13.538], [-5.777, 0.098, 13.545], [-1.323, 0.082, 13.601], [-3.652, 2.652, 14.44], [-11.782, 2.659, 14.469], [-7.737, 2.66, 14.579], [-1.43, 2.62, 15.777], [-5.63, 2.636, 15.906], [-9.804, 2.642, 15.921], [-3.525, 0.09, 16.768], [-7.711, 0.097, 16.867], [-11.912, 0.093, 16.794], [-1.438, 2.635, 19.465], [-5.623, 2.634, 19.504], [-9.814, 2.636, 19.509], [-3.54, 0.081, 20.449], [-7.718, 0.082, 20.487], [-11.917, 0.083, 20.45], [-1.438, 0.083, 21.794], [-5.619, 0.081, 21.84], [-9.82, 0.083, 21.825], [-3.543, 2.631, 22.8], [-7.696, 2.631, 22.819], [-11.918, 2.634, 22.768], [-1.416, 0.112, 25.331], [-5.602, 0.085, 25.623], [-9.798, 0.113, 25.366]]}, "structure_relaxed_in_r2scan": {"lattice_angstrom": [[0.0, 5.098, 0.0], [-12.582, 0.0, 0.0], [5.356, -2.583, 42.601]], "species": ["Si", "Si", "Si", "Si", "Si", "Si", "Ba", "Ba", "Ba", "N", "N", "Al", "Al", "N", "N", "N", "N", "Al", "Al", "N", "Ga", "N", "Ga", "N", "Ga", "Ga", "N", "Al", "N", "Al", "N", "N", "Al", "N", "Al", "N", "N", "N", "N", "Ga", "Ga", "Ga", "Ga", "Al", "N", "Al", "N", "Al", "N", "Al", "N", "Ga", "N", "Ga", "N", "Ga", "N", "Ga", "N", "Al", "N", "Al", "N", "Al", "N", "Al", "N", "Ga", "N", "Ga", "N", "Ga", "N", "Ga", "N", "Al", "N", "Al", "N", "Al", "N", "Al", "N", "Ga", "N", "Ga", "N", "Ga", "N", "Ga", "N", "Al", "N", "Al", "N", "Al", "N", "Al", "N", "Ga", "N", "Ga", "N", "Ga", "N", "Ga", "N", "Al", "N", "Al", "N", "Al", "N", "Al", "N", "Ga", "N", "Ga", "N", "Ga", "N", "Ga", "N", "Al", "Al", "Al", "Al", "N", "N", "N", "N", "N", "N", "Ga", "Ga", "N", "N", "Ga", "Ga", "Al", "Al", "Al", "Al", "N", "N", "N", "N", "Ga", "N", "N", "N", "N", "Ga", "Ga", "Ga", "Ba", "Ba", "Ba", "Si", "Si", "Si", "Si", "Si", "Si", "Ba", "Ba", "Ba", "Ba", "Ba", "Ba", "Si", "Si", "Si", "Si", "Si", "Si", "Ba", "Ba", "Ba", "Ba", "Ba", "Ba"], "cartesian_positions_angstrom": [[-4.708, 0.112, -16.278], [-8.854, 5.212, -16.177], [-0.505, 5.198, -16.164], [-6.72, 5.118, -14.929], [-2.676, 5.037, -14.89], [-10.969, 5.25, -14.77], [-0.818, 2.561, -13.684], [-8.558, 2.603, -13.671], [-4.69, 2.489, -13.573], [-6.678, 0.416, -13.287], [-2.74, 0.443, -13.273], [-6.344, 5.054, -11.491], [-3.086, 5.057, -11.487], [-6.294, 3.189, -11.408], [-3.144, 3.194, -11.399], [-0.01, 3.2, -11.291], [-9.426, 3.2, -11.292], [-9.442, 4.969, -11.014], [-12.58, 4.966, -11.001], [-4.718, 0.578, -10.59], [-4.72, 2.565, -10.48], [-7.861, 0.589, -10.433], [-11.008, 2.553, -10.464], [-1.575, 0.591, -10.424], [-1.64, 2.559, -10.448], [-7.797, 2.558, -10.446], [-11.01, 0.591, -10.365], [-4.718, 5.11, -8.728], [-4.719, 3.215, -8.642], [-7.828, 5.101, -8.601], [-1.582, 3.212, -8.605], [-7.854, 3.211, -8.606], [-1.609, 5.101, -8.596], [-11.009, 3.205, -8.602], [-11.008, 5.092, -8.52], [-6.263, 0.589, -7.737], [-3.174, 0.59, -7.735], [-9.417, 0.582, -7.7], [-0.018, 0.582, -7.699], [-3.164, 2.554, -7.723], [-6.272, 2.554, -7.722], [-0.012, 2.549, -7.714], [-9.424, 2.549, -7.715], [-6.281, 0.01, -5.914], [-6.289, 3.212, -5.9], [-3.156, 0.01, -5.913], [-3.147, 3.212, -5.9], [-12.588, 0.004, -5.884], [-12.581, 3.21, -5.894], [-9.429, 0.004, -5.885], [-9.436, 3.21, -5.895], [-7.864, 2.55, -4.994], [-7.864, 0.584, -4.994], [-4.718, 2.55, -4.994], [-4.718, 0.584, -4.994], [-1.573, 2.55, -4.994], [-1.573, 0.584, -4.994], [-11.009, 2.55, -4.994], [-11.009, 0.584, -4.994], [-4.718, 0.012, -3.178], [-4.718, 3.217, -3.178], [-1.573, 0.012, -3.178], [-1.573, 3.217, -3.178], [-11.009, 0.012, -3.178], [-11.009, 3.217, -3.178], [-7.864, 0.012, -3.178], [-7.864, 3.217, -3.178], [-6.291, 2.55, -2.27], [-6.291, 0.584, -2.27], [-3.145, 2.55, -2.27], [-3.145, 0.584, -2.27], [-12.582, 2.55, -2.27], [-12.582, 0.584, -2.27], [-9.436, 2.55, -2.27], [-9.436, 0.584, -2.27], [-3.145, 0.012, -0.454], [-3.145, 3.217, -0.454], [-12.582, 0.012, -0.454], [-12.582, 3.217, -0.454], [-9.436, 0.012, -0.454], [-9.436, 3.217, -0.454], [-6.291, 0.012, -0.454], [-6.291, 3.217, -0.454], [-4.718, 2.55, 0.454], [-4.718, 0.584, 0.454], [-1.573, 2.55, 0.454], [-1.573, 0.584, 0.454], [-11.009, 2.55, 0.454], [-11.009, 0.584, 0.454], [-7.864, 2.55, 0.454], [-7.864, 0.584, 0.454], [-1.573, 0.012, 2.27], [-1.573, 3.217, 2.27], [-11.009, 0.012, 2.27], [-11.009, 3.217, 2.27], [-7.864, 0.012, 2.27], [-7.864, 3.217, 2.27], [-4.718, 0.012, 2.27], [-4.718, 3.217, 2.27], [-3.145, 2.55, 3.178], [-3.145, 0.584, 3.178], [-12.582, 2.55, 3.178], [-12.582, 0.584, 3.178], [-9.436, 2.55, 3.178], [-9.436, 0.584, 3.178], [-6.291, 2.55, 3.178], [-6.291, 0.584, 3.178], [-12.582, 0.012, 4.994], [-12.582, 3.217, 4.994], [-9.436, 0.012, 4.994], [-9.436, 3.217, 4.994], [-6.291, 0.012, 4.994], [-6.291, 3.217, 4.994], [-3.145, 0.012, 4.994], [-3.145, 3.217, 4.994], [-1.571, 2.549, 5.889], [-1.572, 0.592, 5.878], [-10.998, 2.552, 5.905], [-11.005, 0.591, 5.886], [-7.864, 2.555, 5.933], [-7.864, 0.589, 5.897], [-4.728, 2.55, 5.899], [-4.722, 0.592, 5.884], [-1.57, 5.118, 7.685], [-4.74, 5.12, 7.693], [-10.985, 5.12, 7.696], [-7.865, 5.118, 7.712], [-4.756, 3.224, 7.726], [-1.566, 3.219, 7.714], [-10.968, 3.223, 7.736], [-7.866, 3.218, 7.779], [-3.155, 0.6, 8.537], [-12.567, 0.599, 8.545], [-3.175, 2.546, 8.556], [-12.545, 2.548, 8.576], [-6.302, 0.596, 8.591], [-9.427, 0.595, 8.6], [-6.298, 2.55, 8.709], [-9.428, 2.551, 8.726], [-3.185, 5.146, 10.366], [-12.532, 5.146, 10.37], [-6.318, 5.137, 10.411], [-9.416, 5.135, 10.42], [-3.161, 3.261, 10.405], [-12.559, 3.257, 10.438], [-6.271, 3.234, 10.594], [-9.447, 3.23, 10.618], [-1.578, 2.464, 10.967], [-1.572, 0.64, 11.098], [-4.724, 0.625, 11.188], [-11.005, 0.616, 11.223], [-7.862, 0.594, 11.309], [-4.632, 2.494, 11.398], [-11.083, 2.494, 11.46], [-7.847, 2.491, 11.525], [-9.736, 0.1, 13.54], [-5.794, 0.098, 13.545], [-1.406, 0.063, 13.586], [-3.69, 2.657, 14.368], [-11.812, 2.651, 14.393], [-7.764, 2.652, 14.515], [-1.456, 2.606, 15.686], [-5.68, 2.638, 15.847], [-9.826, 2.641, 15.861], [-3.55, 0.084, 16.719], [-7.747, 0.091, 16.827], [-11.947, 0.081, 16.74], [-1.446, 2.636, 19.398], [-5.636, 2.637, 19.435], [-9.826, 2.638, 19.431], [-3.542, 0.087, 20.386], [-7.727, 0.087, 20.425], [-11.926, 0.085, 20.375], [-1.444, 0.09, 21.745], [-5.628, 0.088, 21.801], [-9.832, 0.091, 21.778], [-3.553, 2.633, 22.752], [-7.708, 2.632, 22.769], [-11.927, 2.628, 22.725], [-1.438, 0.074, 25.278], [-5.62, 0.109, 25.574], [-9.814, 0.063, 25.337]]}}, {"contact_face": "(001)", "contact_strains_percent": [4.4, 0.7], "area_angstrom2": 64.1, "formula": "Al32Ba15Ga36N69Si15", "electron_barrier_eV": 2.02, "hole_barrier_eV": 2.17, "interface_energy_J_per_m2": 1.06, "rough_electron_barrier_at_the_opposite_face_eV": 1.82, "k_mesh": [6, 2, 1], "largest_force_eV_per_angstrom": 0.097, "relaxation_settled": true, "thickest_mixed_layer_angstrom": 0.1, "contact_atoms": 30, "contact_atoms_over_3.6_angstrom_from_the_semiconductors": 20, "structure_from_the_learned_potential": {"lattice_angstrom": [[0.0, 5.098, 0.0], [-12.582, 0.0, 0.0], [-6.297, -0.579, 39.129]], "species": ["Si", "Si", "Ba", "Ba", "Si", "Si", "Ga", "Ga", "Ga", "Ga", "N", "N", "N", "N", "N", "N", "Al", "Al", "Al", "N", "N", "Al", "N", "Ga", "N", "N", "Ga", "Ga", "N", "Ga", "Al", "N", "Al", "N", "Al", "N", "Al", "N", "Ga", "N", "Ga", "N", "Ga", "N", "Ga", "N", "Al", "N", "Al", "N", "Al", "N", "Al", "N", "Ga", "N", "Ga", "N", "Ga", "N", "Ga", "N", "Al", "N", "Al", "N", "Al", "N", "Al", "N", "Ga", "N", "Ga", "N", "Ga", "N", "Ga", "N", "Al", "N", "Al", "N", "Al", "N", "Al", "N", "Ga", "N", "Ga", "N", "Ga", "N", "Ga", "N", "Al", "N", "Al", "N", "Al", "N", "Al", "N", "Ga", "N", "Ga", "N", "Ga", "N", "Ga", "N", "Al", "Al", "Al", "Al", "N", "N", "N", "N", "N", "N", "N", "N", "Ga", "Ga", "Ga", "Ga", "Al", "Al", "Al", "Al", "N", "N", "N", "N", "Ga", "N", "N", "N", "N", "Ga", "Ga", "Ga", "N", "Ba", "Ba", "Ba", "Si", "Si", "Ba", "Si", "Ba", "Si", "Si", "Ba", "Ba", "Si", "Si", "Ba", "Ba", "Si", "Si", "Ba", "Ba", "Si", "Si", "Ba", "Ba"], "cartesian_positions_angstrom": [[-6.25, 0.882, -13.328], [-0.15, 3.21, -12.418], [-3.074, 0.208, -12.394], [-9.287, 4.913, -12.278], [-0.005, 0.489, -11.282], [-6.32, 5.118, -11.124], [-1.824, 2.639, -10.515], [-4.525, 2.539, -10.458], [-10.646, 2.522, -10.505], [-7.87, 2.575, -10.458], [-11.119, 0.624, -10.413], [-1.442, 0.7, -10.373], [-4.87, 0.595, -10.381], [-7.726, 0.621, -10.321], [-11.001, 3.213, -8.707], [-1.58, 3.249, -8.685], [-1.558, 0.041, -8.619], [-11.024, 5.106, -8.632], [-4.732, 5.105, -8.596], [-4.727, 3.209, -8.642], [-7.86, 3.214, -8.61], [-7.854, 5.106, -8.56], [-9.453, 0.585, -7.723], [0.002, 2.546, -7.772], [-3.143, 0.597, -7.733], [-12.576, 0.586, -7.7], [-3.138, 2.561, -7.718], [-6.288, 2.529, -7.709], [-6.285, 0.575, -7.663], [-9.442, 2.548, -7.714], [-6.288, 0.001, -5.872], [-6.289, 3.208, -5.902], [-3.144, 0.018, -5.9], [-3.144, 3.218, -5.914], [-12.58, 0.008, -5.895], [-12.582, 3.206, -5.938], [-9.441, 0.012, -5.894], [-9.44, 3.214, -5.912], [-7.864, 2.55, -4.994], [-7.864, 0.584, -4.994], [-4.718, 2.55, -4.994], [-4.718, 0.584, -4.994], [-1.573, 2.55, -4.994], [-1.573, 0.584, -4.994], [-11.009, 2.55, -4.994], [-11.009, 0.584, -4.994], [-4.718, 0.012, -3.178], [-4.718, 3.217, -3.178], [-1.573, 0.012, -3.178], [-1.573, 3.217, -3.178], [-11.009, 0.012, -3.178], [-11.009, 3.217, -3.178], [-7.864, 0.012, -3.178], [-7.864, 3.217, -3.178], [-6.291, 2.55, -2.27], [-6.291, 0.584, -2.27], [-3.145, 2.55, -2.27], [-3.145, 0.584, -2.27], [-12.582, 2.55, -2.27], [-12.582, 0.584, -2.27], [-9.436, 2.55, -2.27], [-9.436, 0.584, -2.27], [-3.145, 0.012, -0.454], [-3.145, 3.217, -0.454], [-12.582, 0.012, -0.454], [-12.582, 3.217, -0.454], [-9.436, 0.012, -0.454], [-9.436, 3.217, -0.454], [-6.291, 0.012, -0.454], [-6.291, 3.217, -0.454], [-4.718, 2.55, 0.454], [-4.718, 0.584, 0.454], [-1.573, 2.55, 0.454], [-1.573, 0.584, 0.454], [-11.009, 2.55, 0.454], [-11.009, 0.584, 0.454], [-7.864, 2.55, 0.454], [-7.864, 0.584, 0.454], [-1.573, 0.012, 2.27], [-1.573, 3.217, 2.27], [-11.009, 0.012, 2.27], [-11.009, 3.217, 2.27], [-7.864, 0.012, 2.27], [-7.864, 3.217, 2.27], [-4.718, 0.012, 2.27], [-4.718, 3.217, 2.27], [-3.145, 2.55, 3.178], [-3.145, 0.584, 3.178], [-12.582, 2.55, 3.178], [-12.582, 0.584, 3.178], [-9.436, 2.55, 3.178], [-9.436, 0.584, 3.178], [-6.291, 2.55, 3.178], [-6.291, 0.584, 3.178], [-12.582, 0.012, 4.994], [-12.582, 3.217, 4.994], [-9.436, 0.012, 4.994], [-9.436, 3.217, 4.994], [-6.291, 0.012, 4.994], [-6.291, 3.217, 4.994], [-3.145, 0.012, 4.994], [-3.145, 3.217, 4.994], [-1.573, 2.553, 5.896], [-1.572, 0.59, 5.892], [-11.001, 2.554, 5.896], [-11.01, 0.591, 5.894], [-7.866, 2.552, 5.914], [-7.865, 0.586, 5.904], [-4.724, 2.551, 5.892], [-4.718, 0.589, 5.899], [-1.57, 5.112, 7.679], [-10.988, 5.119, 7.686], [-4.741, 5.117, 7.702], [-7.862, 5.11, 7.714], [-4.732, 3.221, 7.728], [-7.871, 3.213, 7.752], [-10.986, 3.225, 7.737], [-1.574, 3.214, 7.753], [-3.133, 0.59, 8.57], [-12.58, 0.598, 8.571], [-6.298, 0.584, 8.612], [-9.443, 0.588, 8.601], [-3.183, 2.547, 8.601], [-12.542, 2.556, 8.6], [-6.297, 2.539, 8.648], [-9.431, 2.547, 8.687], [-3.163, 5.114, 10.35], [-12.532, 5.119, 10.339], [-9.451, 5.12, 10.406], [-6.295, 5.12, 10.456], [-6.28, 3.224, 10.481], [-12.55, 3.232, 10.508], [-3.181, 3.226, 10.537], [-9.442, 3.219, 10.569], [-1.571, 2.43, 11.033], [-4.69, 0.608, 11.207], [-7.887, 0.603, 11.27], [-11.013, 0.588, 11.29], [-1.572, 0.577, 11.293], [-7.821, 2.506, 11.36], [-4.79, 2.5, 11.451], [-10.981, 2.517, 11.608], [-4.937, 2.739, 13.463], [-12.552, 5.043, 13.32], [-3.708, 0.122, 13.463], [-8.856, 0.155, 13.591], [-6.605, 2.821, 13.88], [-7.722, 2.714, 16.021], [-11.826, 2.688, 16.068], [-1.554, 0.169, 16.245], [-5.564, 0.172, 16.286], [-6.515, 2.704, 18.248], [-0.214, 0.175, 18.208], [-2.65, 2.716, 18.033], [-8.909, 0.157, 18.143], [-7.932, 2.688, 20.336], [-1.615, 0.177, 20.2], [-11.742, 2.724, 20.191], [-5.521, 0.15, 20.309], [-6.486, 2.687, 22.377], [-0.202, 0.199, 22.145], [-2.667, 2.723, 22.27], [-8.898, 0.138, 22.439], [-7.808, 2.623, 24.5], [-1.562, 0.172, 24.096], [-11.691, 2.739, 24.229], [-5.602, 0.159, 24.514]]}, "structure_relaxed_in_r2scan": {"lattice_angstrom": [[0.0, 5.098, 0.0], [-12.582, 0.0, 0.0], [-6.304, -0.269, 39.331]], "species": ["Si", "Si", "Ba", "Ba", "Si", "Si", "Ga", "Ga", "Ga", "Ga", "N", "N", "N", "N", "N", "N", "Al", "Al", "Al", "N", "N", "Al", "N", "Ga", "N", "N", "Ga", "Ga", "N", "Ga", "Al", "N", "Al", "N", "Al", "N", "Al", "N", "Ga", "N", "Ga", "N", "Ga", "N", "Ga", "N", "Al", "N", "Al", "N", "Al", "N", "Al", "N", "Ga", "N", "Ga", "N", "Ga", "N", "Ga", "N", "Al", "N", "Al", "N", "Al", "N", "Al", "N", "Ga", "N", "Ga", "N", "Ga", "N", "Ga", "N", "Al", "N", "Al", "N", "Al", "N", "Al", "N", "Ga", "N", "Ga", "N", "Ga", "N", "Ga", "N", "Al", "N", "Al", "N", "Al", "N", "Al", "N", "Ga", "N", "Ga", "N", "Ga", "N", "Ga", "N", "Al", "Al", "Al", "Al", "N", "N", "N", "N", "N", "N", "N", "N", "Ga", "Ga", "Ga", "Ga", "Al", "Al", "Al", "Al", "N", "N", "N", "N", "Ga", "N", "N", "N", "N", "Ga", "Ga", "Ga", "N", "Ba", "Ba", "Ba", "Si", "Si", "Ba", "Si", "Ba", "Si", "Si", "Ba", "Ba", "Si", "Si", "Ba", "Ba", "Si", "Si", "Ba", "Ba", "Si", "Si", "Ba", "Ba"], "cartesian_positions_angstrom": [[-6.177, 0.485, -13.42], [-0.155, 3.065, -12.408], [-3.054, 0.119, -12.408], [-9.331, 5.073, -12.242], [-0.006, 0.574, -11.297], [-6.338, 5.114, -11.131], [-1.821, 2.606, -10.516], [-4.579, 2.516, -10.49], [-10.617, 2.566, -10.49], [-7.784, 2.653, -10.458], [-11.141, 0.677, -10.38], [-1.447, 0.68, -10.362], [-4.88, 0.546, -10.383], [-7.712, 0.669, -10.315], [-10.997, 3.232, -8.684], [-1.582, 3.233, -8.684], [-1.561, 0.025, -8.623], [-11.028, 5.124, -8.623], [-4.732, 5.085, -8.601], [-4.721, 3.188, -8.642], [-7.854, 3.235, -8.584], [-7.853, 5.126, -8.561], [-9.452, 0.602, -7.714], [0.003, 2.543, -7.781], [-3.144, 0.585, -7.728], [-12.584, 0.587, -7.691], [-3.141, 2.546, -7.728], [-6.282, 2.531, -7.71], [-6.28, 0.579, -7.658], [-9.436, 2.562, -7.715], [-6.288, 0.002, -5.877], [-6.288, 3.209, -5.892], [-3.145, 0.012, -5.905], [-3.143, 3.212, -5.913], [-12.582, 0.006, -5.897], [-12.582, 3.206, -5.935], [-9.441, 0.016, -5.898], [-9.44, 3.218, -5.901], [-7.864, 2.55, -4.994], [-7.864, 0.584, -4.994], [-4.718, 2.55, -4.994], [-4.718, 0.584, -4.994], [-1.573, 2.55, -4.994], [-1.573, 0.584, -4.994], [-11.009, 2.55, -4.994], [-11.009, 0.584, -4.994], [-4.718, 0.012, -3.178], [-4.718, 3.217, -3.178], [-1.573, 0.012, -3.178], [-1.573, 3.217, -3.178], [-11.009, 0.012, -3.178], [-11.009, 3.217, -3.178], [-7.864, 0.012, -3.178], [-7.864, 3.217, -3.178], [-6.291, 2.55, -2.27], [-6.291, 0.584, -2.27], [-3.145, 2.55, -2.27], [-3.145, 0.584, -2.27], [-12.582, 2.55, -2.27], [-12.582, 0.584, -2.27], [-9.436, 2.55, -2.27], [-9.436, 0.584, -2.27], [-3.145, 0.012, -0.454], [-3.145, 3.217, -0.454], [-12.582, 0.012, -0.454], [-12.582, 3.217, -0.454], [-9.436, 0.012, -0.454], [-9.436, 3.217, -0.454], [-6.291, 0.012, -0.454], [-6.291, 3.217, -0.454], [-4.718, 2.55, 0.454], [-4.718, 0.584, 0.454], [-1.573, 2.55, 0.454], [-1.573, 0.584, 0.454], [-11.009, 2.55, 0.454], [-11.009, 0.584, 0.454], [-7.864, 2.55, 0.454], [-7.864, 0.584, 0.454], [-1.573, 0.012, 2.27], [-1.573, 3.217, 2.27], [-11.009, 0.012, 2.27], [-11.009, 3.217, 2.27], [-7.864, 0.012, 2.27], [-7.864, 3.217, 2.27], [-4.718, 0.012, 2.27], [-4.718, 3.217, 2.27], [-3.145, 2.55, 3.178], [-3.145, 0.584, 3.178], [-12.582, 2.55, 3.178], [-12.582, 0.584, 3.178], [-9.436, 2.55, 3.178], [-9.436, 0.584, 3.178], [-6.291, 2.55, 3.178], [-6.291, 0.584, 3.178], [-12.582, 0.012, 4.994], [-12.582, 3.217, 4.994], [-9.436, 0.012, 4.994], [-9.436, 3.217, 4.994], [-6.291, 0.012, 4.994], [-6.291, 3.217, 4.994], [-3.145, 0.012, 4.994], [-3.145, 3.217, 4.994], [-1.573, 2.552, 5.901], [-1.571, 0.592, 5.878], [-10.999, 2.554, 5.907], [-11.009, 0.593, 5.885], [-7.866, 2.551, 5.922], [-7.865, 0.587, 5.893], [-4.724, 2.55, 5.903], [-4.718, 0.59, 5.89], [-1.572, 5.115, 7.677], [-10.982, 5.122, 7.692], [-4.741, 5.117, 7.708], [-7.863, 5.114, 7.718], [-4.733, 3.22, 7.724], [-7.873, 3.217, 7.741], [-10.983, 3.227, 7.734], [-1.571, 3.217, 7.737], [-3.133, 0.592, 8.558], [-12.577, 0.607, 8.55], [-6.299, 0.59, 8.599], [-9.438, 0.596, 8.596], [-3.179, 2.546, 8.604], [-12.542, 2.563, 8.608], [-6.307, 2.542, 8.662], [-9.423, 2.553, 8.71], [-3.162, 5.117, 10.36], [-12.531, 5.134, 10.327], [-9.443, 5.134, 10.424], [-6.304, 5.129, 10.462], [-6.287, 3.233, 10.467], [-12.556, 3.247, 10.486], [-3.173, 3.228, 10.496], [-9.431, 3.233, 10.55], [-1.57, 2.436, 11.028], [-4.688, 0.604, 11.182], [-7.883, 0.632, 11.274], [-11.021, 0.602, 11.264], [-1.568, 0.588, 11.264], [-7.815, 2.555, 11.458], [-4.783, 2.494, 11.414], [-10.969, 2.529, 11.593], [-4.909, 2.757, 13.374], [-12.585, 5.106, 13.311], [-3.86, 0.199, 13.554], [-8.806, 0.236, 13.645], [-6.502, 3.199, 13.814], [-7.986, 2.698, 16.328], [-11.872, 2.704, 16.25], [-1.518, 0.165, 16.274], [-5.793, 0.152, 16.4], [-6.67, 2.728, 18.444], [-0.286, 0.171, 18.333], [-2.705, 2.716, 18.056], [-9.067, 0.148, 18.328], [-8.011, 2.683, 20.557], [-1.723, 0.17, 20.316], [-11.82, 2.72, 20.296], [-5.54, 0.168, 20.458], [-6.554, 2.702, 22.577], [-0.278, 0.155, 22.259], [-2.721, 2.697, 22.466], [-8.973, 0.17, 22.675], [-7.844, 2.679, 24.718], [-1.559, 0.114, 24.253], [-11.666, 2.716, 24.348], [-5.649, 0.189, 24.718]]}}], "notes_on_the_results": {"notes": ["the search could add or remove atoms at the chemical potentials given, as if from a reservoir, and the interface energy includes what that gained; had the two crystals been their only source, with pure elements left over or the alloy's proportions shifted, the same cells would give 1.12 J/m², or less if those elements reacted in turn"]}, "run_times": ["structure search with the learned potential PET-MAD, 2 runs (167 to 182 atoms): 491 to 541 s each on 16 vCPUs (Intel Xeon).", "r²SCAN relaxation in our DFT code, 2 runs (167 to 182 atoms): 602 to 770 s each on 16 vCPUs (Intel Xeon).", "r²SCAN single point in our DFT code (182 atoms): 871 s on 16 vCPUs (Intel Xeon).", "r²SCAN single point in our DFT code (167 atoms): 147 s on 16 vCPUs (Intel Xeon)."]}